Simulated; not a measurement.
{"formula": "Au4Zn2In", "space_group": "R-3m", "property": "relaxed structure and formation energy", "method": {"name": "r²SCAN", "program": "dft", "known_error": "On alloys and other crystals with few anions or none in our tests, it missed measured formation enthalpies by 0.05 eV per atom and volumes by 1.5% on average. Its competing phases and elements may have used any of our builds. Put on one zero, their energies agreed within 0.13 meV per atom in nine of ten, but about one magnetic run in fifty ended in another state."}, "notes": ["A learned potential took the relaxation's first steps, and DFT finished it. No distortion of lower symmetry was looked for, except any that an order of spins or orbitals brings, so the crystal may be unstable against one.", "The values with spin–orbit coupling rest on a further run, with no atom moved. All the others leave it out.", "The hull is built from a list of measured and predicted phases of these elements, in the same method. Most of those were relaxed by a learned potential and then loosely by DFT, which in a few left the potential's cell as it was.", "In our tests the cohesive energies of 22 transition metals missed by 0.4 eV per atom on average, and a compound carries its elements' errors in proportion.", "The states at the Fermi level are averaged over about 0.1 eV.", "A label such as Au1 counts that element's sites, in the structure's order.", "The formation energy is relative to fcc Au, hcp Zn and tetragonal In.", "Our list of phases has no other structure of this formula, so none was compared."], "structure": {"cell": {"a": 4.404, "c": 22.806}, "sites": [["Au", "6c", 0, 0, 0.1295], ["Au", "6c", 0, 0, 0.3929], ["Zn", "6c", 0, 0, 0.2424], ["In", "3a", 0, 0, 0]], "relaxed_in": "r²SCAN", "before_relaxation": {"source": "a calculated one from the Alexandria database", "space_group": "R-3m", "cell": {"a": 4.435, "c": 23.42}, "sites": [["Au", "6c", 0, 0, 0.1301], ["Au", "6c", 0, 0, 0.3924], ["Zn", "6c", 0, 0, 0.2423], ["In", "3a", 0, 0, 0]]}}, "values": {"formation_energy_eV_per_atom": -0.146, "energy_above_hull_meV_per_atom": 77, "cohesive_energy_eV_per_atom": 2.86, "band_gap_eV": 0.0, "states_at_fermi_level_per_eV_per_atom": 0.26, "unenhanced_sommerfeld_coefficient_mJ_per_K2_per_mol_of_atoms": 0.61, "density_g_per_cm3": 13.44, "volume_Å3_per_atom": 18.24, "magnetic_order": "none", "formation_energy_with_spin_orbit_eV_per_atom": -0.146, "band_gap_with_spin_orbit_eV": 0.0, "states_at_fermi_level_with_spin_orbit_per_eV_per_atom": 0.26, "dimensions_of_bonding": 3, "is_polar": false, "nearest_neighbours_Å": {"Au–Zn": 2.58, "Au–In": 2.88}, "neighbours": {"Au1": "4 Zn (1 at 2.58 and 3 at 2.69 Å), 1 In at 2.95 Å and 6 Au (3 at 3.00 and 3 at 3.06 Å)", "Au2": "4 Zn (3 at 2.64 and 1 at 3.43 Å), 3 In at 2.88 Å and 3 Au at 3.00 Å", "Zn": "8 Au (7 at 2.58 to 2.69 and 1 at 3.43 Å) and 3 In at 3.28 Å", "In": "8 Au (6 at 2.88 and 2 at 2.95 Å) and 6 Zn at 3.28 Å"}, "lowest_mixture_of_other_formulas": [{"formula": "Au5Zn3", "space_group": "Ibam", "share_of_atoms": 0.571, "formation_energy_eV_per_atom": -0.192, "structure_is_from": "the Materials Project"}, {"formula": "AuIn", "space_group": "Cmcm", "share_of_atoms": 0.286, "formation_energy_eV_per_atom": -0.28, "structure_is_from": "our own calculations"}, {"formula": "AuZn", "space_group": "P2_13", "share_of_atoms": 0.143, "formation_energy_eV_per_atom": -0.232, "structure_is_by_analogy": true}], "energy_above_that_mixture_meV_per_atom": 77}, "notes_on_the_results": {"notes": ["The AuZn in the mixture lies 10 meV per atom below a measured form, which is in space group Pm-3m (COD 1510322).", "No lower state came from starting with parallel spins."]}, "run_times": {"relaxation_and_ground_state": ["The learned potential PET-MAD, first guess at the structure, which DFT may not use (7 atoms): 13 s on 4 vCPUs (AMD EPYC).", "r²SCAN single point, 5 runs (7 atoms): from 5 s (81 k-points, spin-polarised) to 17 s (864 k-points) on 4 vCPUs, summing to 50 s.", "r²SCAN relaxation (7 atoms, 338 k-points, 11 steps): 29 s on 4 vCPUs (Intel Xeon).", "r²SCAN relaxation (7 atoms, 864 k-points, 6 steps): 9 s on 16 vCPUs (AMD EPYC).", "r²SCAN single point with band energies (7 atoms, 392 k-points, bands at 180 k-points): 13 s on 4 vCPUs (AMD EPYC).", "r²SCAN single point with density of states (7 atoms, 196 k-points, 1,568-point k-mesh for the density of states): 14 s on 4 vCPUs (Intel Xeon).", "r²SCAN+SOC single point with density of states (7 atoms, 196 k-points, 1,568-point k-mesh for the density of states): 22 s on 16 vCPUs (Intel Xeon).", "Together these used 16 vCPU-minutes."]}}